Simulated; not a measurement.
{"formula": "CaYCuTeS2", "space_group": "Cmcm", "property": "refractive index and optical absorption", "method": {"name": "r²SCAN by independent particles, moved to HSE06's gap, without excitons, local fields, phonons or spin–orbit coupling", "program": "dft", "known_error": "In our tests on 54 crystals with direct gaps over 1.2 eV, it missed the refractive index measured below the gap by 3% on average, while Abbe numbers were about a quarter too high, and absorption near the edge was often only half the measured."}, "notes": ["If p, d or f levels of Te form a band edge, spin–orbit coupling mixes them, which can brighten a weak or forbidden transition, though not one that parity forbids, and can shrink the spread between polarisations.", "The onsets share the error of HSE06's gap. In our tests on 80 compounds of Cu or Ag, HSE06 missed the measured gap by 0.35 eV on average, and was usually too narrow.", "Coordinates of k are in the reciprocal axes of the conventional cell.", "The remaining notes are on the crystal's structure and ground state.", "r²SCAN puts Cu's and Ag's filled d levels too high, so such a compound's gap is typically 0.6 to 1.1 eV too narrow, and can close."], "caution": "Some of these results are doubtful; see the notes after them.", "values": {"refractive_index_at_long_wavelengths": 2.56, "electronic_permittivity": 6.55, "refractive_index_at_589_nm": 2.78, "refractive_index_at_589_nm_by_polarisation": {"along a": 2.75, "along b": 2.76, "along c": 2.84}, "birefringence_at_long_wavelengths": 0.066, "birefringence_at_589_nm": 0.087, "abbe_number": null, "onset_of_direct_absorption_at_1_per_μm_eV": 2.52, "onset_above_band_gap_eV": 1.23, "onset_of_direct_absorption_at_10_per_μm_eV": 3.11, "direct_absorption_at_589_nm_per_μm": 0.4, "efficiency_of_an_ideal_solar_cell_0.5_μm_thick_by_direct_absorption_percent": 11.9}, "structure": {"cell": {"a": 3.942, "b": 13.579, "c": 10.979}, "sites": [["Ca", "4c", 0, 0.2062, 0.25], ["Y", "4a", 0, 0, 0], ["Cu", "4c", 0, 0.5173, 0.25], ["Te", "4c", 0, 0.8916, 0.25], ["S", "8f", 0, 0.3774, 0.5851]], "relaxed_in": "r²SCAN", "starting_structure": "a calculated one from the Open Quantum Materials Database"}, "ground_state": {"method": "r²SCAN", "program": "dft", "energy_above_hull_meV_per_atom": 65, "magnetic_order": "none"}, "notes_on_the_results": {"notes": ["Every transition is moved up by 0.47 eV, which makes the least direct gap 1.29 eV, as in HSE06. That is also its band gap.", "The transition across r²SCAN's least direct gap, at the zone-boundary point k = (0, 1, 0), is weak: its Kane energy 2|p|²/m is 0.02 eV, as a mean over polarisations (0.07 along a, 0.00 along b and 0.00 along c). The first transition at that point whose mean Kane energy is 1 eV or more lies 2.05 eV higher.", "Direct absorption that is under 1 per μm, but can still matter in a thick piece, begins at the least direct gap of 1.29 eV.", "Some polarisation reaches 1 per μm at 1.76 eV, and each has done so by 2.67 eV. But they don't all reach it at once until 2.88 eV. By axis, it is first reached at 1.76 eV along a, 2.31 eV along b and 2.66 eV along c.", "Up to 8 eV, the mean ε₂, smoothed by 0.1 eV, has peaks of 11 at 3.9 eV and 7.5 at 6.8 eV.", "Light of 589 nm lies above the direct gap, so the index there is the real part of a complex one, which we haven't tested and which can change fast with the wavelength. The mean index rises by 0.2262 from 656 to 486 nm, for an Abbe number of 7.9, which doesn't count, since the crystal absorbs at or near those wavelengths.", "Sunlight (AM1.5G) offers 36.1 mA/cm² above the band gap of 1.29 eV, of which a film 500 nm thick on a mirror, with no reflection at its front, absorbs 13.4. With only the radiative loss of a perfect absorber with that gap, a film's efficiency would be 11.9%.", "Spin–orbit coupling, which is left out, narrows the least direct gap by 0.06 eV, and may move the onsets by as much."]}, "run_times": {"this_property": ["HSE06 single point with band energies (12 atoms, 81 k-points, bands at 3 k-points): 35 s on 16 vCPUs (AMD EPYC).", "HSE06 single point (12 atoms, 81 k-points): 21 s on 16 vCPUs (AMD EPYC).", "r²SCAN single point with independent-particle optics (12 atoms, 108 k-points, 143 bands, k·p interpolation between the k-points): 98 s on 4 vCPUs (AMD EPYC).", "r²SCAN single point with independent-particle optics (12 atoms, 108 k-points, 1 k-point for the optics, 39 empty bands): 31 s on 4 vCPUs (AMD EPYC).", "Together these used 24 vCPU-minutes."]}}